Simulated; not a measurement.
{"formula": "Li8P2S", "space_group": "Immm", "property": "refractive index and optical absorption", "method": {"name": "r²SCAN by independent particles, moved to HSE06's gap, without excitons, local fields, phonons or spin–orbit coupling", "program": "dft", "known_error": "In our tests on 54 crystals with direct gaps over 1.2 eV, it missed the refractive index measured below the gap by 3% on average, while Abbe numbers were about a quarter too high, and absorption near the edge was often only half the measured."}, "notes": ["The onsets share the error of HSE06's gap. In our tests on 150 semiconductors to which it gave 1 to 4 eV, HSE06 missed the measured gap by 0.3 eV on average, and was up to about 1 eV too narrow in ionic ones.", "Coordinates of k are in the reciprocal axes of the conventional cell.", "The remaining notes are on the crystal's structure and ground state.", "The gap in r²SCAN is typically 20 to 30% too narrow, by our tests."], "values": {"refractive_index_at_long_wavelengths": 2.4, "electronic_permittivity": 5.77, "refractive_index_at_589_nm": 2.57, "refractive_index_at_589_nm_by_polarisation": {"along a": 2.53, "along b": 2.61, "along c": 2.58}, "birefringence_at_long_wavelengths": 0.058, "birefringence_at_589_nm": 0.086, "abbe_number": null, "onset_of_direct_absorption_at_1_per_μm_eV": 2.85, "onset_above_band_gap_eV": 0.78, "onset_of_direct_absorption_at_10_per_μm_eV": 3.83, "direct_absorption_at_589_nm_per_μm": 0, "efficiency_of_an_ideal_solar_cell_0.5_μm_thick_by_direct_absorption_percent": 6.0}, "structure": {"cell": {"a": 4.19, "b": 5.758, "c": 12.715}, "sites": [["Li", "4g", 0, 0.272, 0], ["Li", "4i", 0, 0, 0.1931], ["Li", "8l", 0, 0.239, 0.3505], ["P", "4j", 0.5, 0, 0.3247], ["S", "2b", 0, 0.5, 0.5]], "relaxed_in": "r²SCAN", "starting_structure": "a calculated one from the Alexandria database"}, "ground_state": {"method": "r²SCAN", "program": "dft", "energy_above_hull_meV_per_atom": 47, "magnetic_order": "none"}, "notes_on_the_results": {"notes": ["Every transition is moved up by 0.26 eV, which makes the least direct gap 2.07 eV, as in HSE06. That is also its band gap.", "The transition across r²SCAN's least direct gap, at the zone-boundary point k = (0, 0, 1), is forbidden or nearly so: its Kane energy 2|p|²/m is under 0.01 eV. The first transition at that point whose mean Kane energy is 1 eV or more lies 1.81 eV higher.", "Direct absorption that is under 1 per μm, but can still matter in a thick piece, begins at the least direct gap of 2.07 eV.", "Some polarisation reaches 1 per μm at 2.83 eV, and at 3.20 eV all of them do, a spread of 0.37 eV. By axis, it is first reached at 3.20 eV along a, 2.83 eV along b and 2.97 eV along c.", "Up to 9 eV, the mean ε₂, smoothed by 0.1 eV, has a peak of 14 at 5.4 eV.", "The mean index rises by 0.1511 from 656 to 486 nm, for an Abbe number of 10.4, which doesn't count, since the crystal absorbs at or near those wavelengths.", "Sunlight (AM1.5G) offers 13.1 mA/cm² above the band gap of 2.07 eV, of which a film 500 nm thick on a mirror, with no reflection at its front, absorbs 3.7. With only the radiative loss of a perfect absorber with that gap, a film's efficiency would be 6.0%."]}, "run_times": {"this_property": ["HSE06 single point with band energies (11 atoms, 72 k-points, bands at 1 k-point): 4 s on 16 vCPUs (AMD EPYC).", "r²SCAN single point with independent-particle optics (11 atoms, 120 k-points, 60-point k-mesh for the optics, 54 bands, k·p interpolation between the k-points): 39 s on 4 vCPUs (Intel Xeon).", "r²SCAN single point with independent-particle optics (11 atoms, 120 k-points, 1 k-point for the optics, 17 empty bands): 10 s on 4 vCPUs (Intel Xeon).", "Together these used 4.3 vCPU-minutes."]}}